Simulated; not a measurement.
{"formula": "CsRbPtF6", "space_group": "P-31c", "property": "band gap", "method": {"name": "HSE06, without phonons or spin–orbit coupling, but for the values that name the coupling", "program": "dft", "known_error": "We have no test on such crystals, and in our tests on nine compounds of Pd, Pt or Ir without moments, none an oxide, fluoride or chloride, HSE06 missed the measured gap by 0.3 eV on average, either way."}, "notes": ["If this gap lies between the filled and the empty d levels of Pt, excitations within that shell can absorb light far below it.", "HSE06's band edges were sought on its k-mesh, at points where the ground state's bands lie at or near their edges, and where its own levels pointed to a narrower gap. So a place that symmetry doesn't fix is usually taken from those bands, and is only rough.", "The change that spin–orbit coupling makes to the gap is from HSE06 made self-consistent with it.", "Coordinates of k are in the reciprocal axes of the conventional cell."], "values": {"band_gap_eV": 5.08, "gap_type": "indirect, but nearly direct", "valence_top_at": "Γ", "conduction_bottom_at": "near k = (0.67, −0.33, 0.2)", "least_direct_gap_eV": 5.09, "least_direct_gap_at": "Γ", "band_gap_with_spin_orbit_eV": 4.79, "gap_type_with_spin_orbit": "direct, or nearly so", "least_direct_gap_with_spin_orbit_eV": 4.79}, "structure": {"cell": {"a": 6.749, "c": 9.767}, "sites": [["Cs", "2b", 0, 0, 0], ["Rb", "2c", "1/3", "2/3", 0.25], ["Pt", "2d", "2/3", "1/3", 0.25], ["F", "12i", 0.0938, 0.428, 0.6384]], "relaxed_in": "r²SCAN", "starting_structure": "a calculated one from the Alexandria database"}, "ground_state": {"method": "r²SCAN", "program": "dft", "energy_above_hull_meV_per_atom": 58, "band_gap_eV": 3.39, "band_gap_with_spin_orbit_eV": 3.09, "magnetic_order": "none"}, "run_times": {"this_property": ["HSE06 single point with band energies, 2 runs (18 atoms): 8 s (12 k-points, bands at 1 k-point) and 13 s (18 k-points, bands at 4 k-points) on 16 vCPUs (AMD EPYC).", "HSE06+SOC single point with band energies (18 atoms, 12 k-points, bands at 1 k-point): 28 s on 32 vCPUs (AMD EPYC).", "Together these used 21 vCPU-minutes."]}}